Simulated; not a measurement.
{"formula": "SrCaPdAg", "space_group": "F-43m", "property": "optical response and colour of a metal", "method": {"name": "r²SCAN", "program": "dft", "known_error": "In our tests on 21 metals, its reflectance near 633 nm missed the measured one by 4 percentage points in the median, but by 19 to 28 in copper, TiN and AuAl₂, and in an earlier test by 38 in VN."}, "notes": ["The spectrum is that of independent particles, without local fields or spin–orbit coupling. The free electrons' damping isn't calculated, but taken as 0.1 eV. The transitions between bands are smeared by 0.1 eV, and their lifetimes, which would smooth peaks and dips, are left out.", "A reflectance is a flat surface's at normal incidence, and the colour is that of its mirror reflection in daylight. They and ε are means over polarisations. The film is free-standing and has that mean ε, and the sunlight is AM1.5G. The sphere is far smaller than the wavelength, and a value for a range is a mean over photon energy.", "r²SCAN puts the filled d bands of Ag too high, so any transitions from them begin too low, in a true metal by some tenths of an eV.", "The lowest plasmon is taken as the first energy at which ε₁ rises through zero with an ε₂ under 2, or under 5 if that zero is sharp. The strongest peak of energy loss can lie far higher. Over 8 eV ε₁ often grazes zero, so the plasmon can be many eV wide, and another zero could have counted. Its energy hasn't been tested against measurement."], "structure": {"cell": {"a": 7.405}, "sites": [["Sr", "4a", 0, 0, 0], ["Ca", "4b", 0.5, 0.5, 0.5], ["Pd", "4c", 0.25, 0.25, 0.25], ["Ag", "4d", 0.75, 0.75, 0.75]], "relaxed_in": "r²SCAN", "starting_structure": "a calculated one from the Alexandria database"}, "values": {"unscreened_plasma_energy_of_free_electrons_eV": 5.16, "lowest_plasmon_eV": 9.37, "interband_onset_eV": null, "reflectance_percent": {"450 nm": 45, "550 nm": 65, "633 nm": 69, "650 nm": 69}, "permittivity_at_633_nm": {"ε1": -11, "ε2": 11}, "interband_ε2": {"0.5 eV": 6.2, "0.75 eV": 7.5, "1 eV": 10, "1.25 eV": 16, "1.5 eV": 23, "2 eV": 10, "3 eV": 6.1, "5 eV": 2.9}, "plasmonic_quality_−ε1/ε2_at_633_nm": 0.99, "colour_CIELAB": {"L*": 84, "a*": 0, "b*": 18, "C*": 18}, "sunlight_absorbed_by_an_opaque_piece_percent": 38, "daylight_through_a_10_nm_film_percent": 46, "absorption_of_a_small_sphere_in_water_um2_per_um3": {"400 to 700 nm": 35, "700 to 1350 nm": 7.2}, "mean_interband_ε2_from_800_to_2500_nm": 13}, "ground_state": {"method": "r²SCAN", "program": "dft", "energy_above_hull_meV_per_atom": 76, "magnetic_order": "none"}, "notes_on_the_results": {"notes": ["The mean ε₁ first rises through zero at 1.21 eV, but with an ε₂ of 16 that is too damped to count as a plasmon. The lowest zero that is sharp, or has little loss, is the plasmon at 9.37 eV.", "Up to 8 eV, the mean ε₂ of the transitions between bands has local peaks of 23 at 1.5 eV, 4.3 at 4.8 eV, 4.8 at 6.1 eV and 2.9 at 7.4 eV. It is already over 1 at 0.3 eV, the lowest energy that is looked at, so no onset is given. A clear window, in which it stays under 1 just above the plasmon, is looked for only where the plasmon lies under 5 eV.", "Between 0.5 and 5 eV, a small sphere of it in water absorbs with its most prominent peak at 3.78 eV, where its cross-section for each volume is 97 μm² per μm³ and ε is −1.8 + 3.2i. The sphere's plasmon needs ε₁ near −3.5 and a small ε₂."]}, "run_times": {"this_property": ["r²SCAN single point with independent-particle optics (4 atoms, 9×9×9 k-mesh, 74 bands, k·p interpolation between the k-points): 17 s on 4 vCPUs (AMD EPYC)."]}}